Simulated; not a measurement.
{"formula": "BaPt2Ga", "space_group": "R-3m", "property": "electric field gradients and quadrupole couplings", "method": {"name": "r²SCAN", "program": "dft", "known_error": "These runs use's own PAW data, which differ from the ground state's."}, "notes": ["The gradients are for atoms at rest. Vzz is the tensor's principal value of largest size. A coupling is the size of eQVzz/h, for the isotope's tabulated quadrupole moment Q (Stone, IAEA, INDC(NDS)-0833, 2021).", "Spin–orbit coupling is left out, which can move the gradients at and beside Pt. In our tests it moved some heavy elements' by next to nothing, and Bi's in Bi₂Se₃ by over half.", "We haven't compared a gradient at Pt with measurement, so the known error doesn't cover it."], "caution": "Some of these results are doubtful; see the notes after them.", "values": {"sites": {"Ba": {"Vzz_1e21_V_per_m2": -16.7, "asymmetry": 0.0, "isotope": "137Ba", "quadrupole_coupling_size_MHz": 95.2, "highest_NQR_line_MHz": 47.6}, "Pt": {"Vzz_1e21_V_per_m2": 21.6, "asymmetry": 0.0, "Vzz_axis": "along c"}, "Ga": {"Vzz_1e21_V_per_m2": 10.2, "asymmetry": 0.0, "isotope": "69Ga", "quadrupole_coupling_size_MHz": 42.0, "highest_NQR_line_MHz": 21.0}}}, "structure": {"cell": {"a": 4.41, "c": 16.892}, "sites": [["Ba", "3a", 0, 0, 0], ["Pt", "6c", 0, 0, 0.1966], ["Ga", "3b", 0, 0, 0.5]], "relaxed_in": "r²SCAN", "starting_structure": "a calculated one from the Alexandria database"}, "ground_state": {"method": "r²SCAN", "program": "dft", "energy_above_hull_meV_per_atom": 57, "magnetic_order": "none"}, "notes_on_the_results": {"notes": ["By Löwdin's projections in the DFT code, Pt's d orbitals hold 9.10 electrons, and dxy + dx²−y² − (dxz + dyz)/2 − dz² is −0.13, with z along the axis of Vzz. These counts move charge from anions to cations, so they compare only between sites with like neighbours, and to about 0.03 electron. A positive imbalance makes Vzz more positive, but uneven p orbitals, which aren't counted, often outweigh it.", "The gradient at Pt is what is left of large parts that cancel.", "At Ba and Ga, a coarser mesh of k-points may change the gradient by up to a quarter, or by 0.04 × 10²¹ V/m² where it is small."]}, "run_times": {"this_property": ["r²SCAN single point with electric field gradients (4 atoms, 12,800 k-points): 2.0 min on 4 vCPUs (Intel Xeon).", "r²SCAN single point with electric field gradients on a coarser k-mesh as a check (4 atoms, 5,324 k-points): 48 s on 4 vCPUs (Intel Xeon).", "r²SCAN single point (4 atoms, 2,560 k-points): 21 s on 4 vCPUs (Intel Xeon).", "Together these used 13 vCPU-minutes."]}}